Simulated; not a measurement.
{"formula": "CsNa2Cl3", "space_group": "Immm", "property": "band gap", "method": {"name": "HSE06, without phonons or spin–orbit coupling, but for the values that name the coupling", "program": "dft"}, "caution": "The crystal's structure or ground state is in some doubt; see the notes after the results.", "structure": {"cell": {"a": 4.419, "b": 5.528, "c": 14.101}, "sites": [["Cs", "2a", 0, 0, 0], ["Na", "4i", 0, 0, 0.3101], ["Cl", "2c", 0.5, 0.5, 0], ["Cl", "4j", 0.5, 0, 0.1986]], "relaxed_in": "r²SCAN+rVV10", "starting_structure": "a calculated one, made by putting other elements into a structure from the Materials Project or the Crystallography Open Database and relaxing it with the learned potential PET-OMat"}, "values": {"band_gap_eV": 6.16, "gap_type": "direct", "valence_top_at": "Γ", "conduction_bottom_at": "Γ", "least_direct_gap_eV": 6.16, "band_gap_with_spin_orbit_eV": 6.14}, "ground_state": {"method": "r²SCAN+rVV10", "program": "dft", "energy_above_hull_meV_per_atom": 34, "band_gap_eV": 5.38, "magnetic_order": "none"}, "notes_on_the_results": {"notes": ["The gap with spin–orbit coupling is HSE06's, less the 0.02 eV that the coupling takes from the gap in r²SCAN on this structure.", "The remaining notes are on the crystal's structure and ground state.", "Learned potentials relaxed some other structures of this formula and put them higher, and DFT didn't calculate them, so one may still be lower."], "on_the_method": {"known_error": "In our tests on 19 halides to which it gave over 6 eV, HSE06 was 2 eV narrower than the measured gap on average."}}, "run_times": {"this_property": ["HSE06 single point with band energies (6 atoms, 48 k-points, bands at 3 k-points): 13 s on 16 vCPUs (Intel Xeon).", "r²SCAN single point, 2 runs (6 atoms): 6 s (48 k-points) and 13 s (240 k-points) on 4 vCPUs (Intel Xeon).", "r²SCAN single point with band energies, 2 runs (6 atoms, 48 k-points): 8 s (bands at 4 k-points) and 13 s (bands at 78 k-points) on 4 vCPUs (Intel Xeon).", "r²SCAN+SOC single point with band energies (6 atoms, 48 k-points, with a search for the band edges over many further k-points): 8 s on 16 vCPUs (Intel Xeon).", "Together these used 8.3 vCPU-minutes.", "Of these, the runs added for a study of the band edges with spin–orbit coupling (methods run: r²SCAN, r²SCAN+SOC) used 4.8 vCPU-minutes.", "A calculation may also rest on runs that weren't added for it."]}}